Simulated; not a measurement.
{"formula": "Tl4MgNi4O12", "space_group": "P1", "property": "orbital make-up of the electronic states", "method": {"name": "r²SCAN+U (U = 2.4 eV on Ni), with Löwdin's projections of the states", "program": "our DFT code", "known_error": "In our tests on eleven compounds of Cr to Ni, VASP's U, which acts on other orbitals than our DFT code's, gave the d states 1 to 9 points more of the valence edge, in one made the lowest empty state another band's, and moved the d states' centre up by up to 0.4 eV and the anion's p down by up to 0.6 in the five where those were compared, while another choice of orbitals often changes a share by 10 to 60% of itself."}, "notes": ["Our DFT code projects the states on free atoms' orbitals, made orthogonal by Löwdin's method, and our own script averages over energy, so counts and shares are approximate.", "A shell's centre is the mean energy of the middle 80% of its filled states, over all its element's atoms, and its marks are the means around their 10% and 90% points. Its count includes its share of the bonds, so a formally empty shell has one too.", "What a shell has below the lowest energy that is counted, as in the 2s bands of N, O and F, is left out, so its count can be short.", "Energies are from the valence-band top, and states are counted down to −12 eV, or −17 for Tl 6s. A shell may have gaps between its marks, so its centre is a mean and needn't be a level. Weight in a distant band can pull a mark far out, and the centre too.", "The U lowers the filled states of the shell that it acts on and raises the empty ones, so these figures depend on its size.", "The shares of the highest filled and the lowest empty state are means over any states that are degenerate with them. Those within 0.3 eV can differ, since a flatter band nearby can outweigh that state.", "The rest of the states lies in shells that aren't named, such as most elements' outer s, or in no orbital, as between the atoms. Most metals' empty p shells aren't projected on, so their neighbours' counts and shares take in part of that weight.", "These states are calculated without spin–orbit coupling, which would split Tl 6p.", "The remaining notes are on the crystal's structure and ground state.", "In our tests on oxides of divalent Mn or Ni, the gap in r²SCAN with a U was mostly too narrow, by up to 1.8 eV.", "r²SCAN+U can choose the wrong magnetic order, or give one to a crystal that really has none."], "caution": "The crystal's structure or ground state is in some doubt; see the notes after the results.", "values": {"filled_shells": {"Tl 6s": {"electrons_per_atom": 0.8, "centre_eV": -5.6, "lower_mark_eV": -6.8, "upper_mark_eV": -2.7}, "Tl 6p": {"electrons_per_atom": 0.7, "centre_eV": -3.51, "lower_mark_eV": -6.0, "upper_mark_eV": -1.4}, "Ni 3d": {"electrons_per_atom": 8.1, "centre_eV": -3.22, "lower_mark_eV": -5.4, "upper_mark_eV": -1.1}, "O 2p": {"electrons_per_atom": 5.0, "centre_eV": -2.73, "lower_mark_eV": -5.7, "upper_mark_eV": -0.7}}, "shares_within_0.3_eV_of_the_valence_band_top_percent": {"O 2p": 72, "Ni 3d": 23, "Tl 6p": 1, "the rest": 4}, "shares_within_0.3_eV_of_the_conduction_band_bottom_percent": {"O 2p": 51, "Ni 3d": 36, "Tl 6s": 3, "Tl 6p": 2, "the rest": 7}, "shares_of_the_highest_filled_state_percent": {"O 2p": 74, "Ni 3d": 23, "the rest": 3}, "shares_of_the_lowest_empty_state_percent": {"O 2p": 35, "Tl 6s": 28, "Ni 3d": 3, "the rest": 34}}, "structure": {"cell": {"a": 5.398, "b": 5.528, "c": 8.385, "alpha": 83.73, "beta": 85.35, "gamma": 84.08}, "sites": [["Tl", "1a", 0, 0, 0], ["Tl", "1a", 0.0156, 0.1905, 0.589], ["Tl", "1a", 0.4631, 0.5225, 0.9842], ["Tl", "1a", 0.5307, 0.6201, 0.517], ["Mg", "1a", 0.0681, 0.8602, 0.3548], ["Ni", "1a", 0.5031, 0.0838, 0.2518], ["Ni", "1a", 0.5005, 0.0868, 0.7857], ["Ni", "1a", 0.9293, 0.4833, 0.2208], ["Ni", "1a", 0.9886, 0.6052, 0.7667], ["O", "1a", 0.1117, 0.5715, 0.5429], ["O", "1a", 0.127, 0.1871, 0.196], ["O", "1a", 0.1731, 0.2987, 0.8246], ["O", "1a", 0.2116, 0.6702, 0.1779], ["O", "1a", 0.28, 0.8101, 0.8234], ["O", "1a", 0.3338, 0.9916, 0.4659], ["O", "1a", 0.5964, 0.132, 0.0153], ["O", "1a", 0.6778, 0.3925, 0.7157], ["O", "1a", 0.7059, 0.3047, 0.352], ["O", "1a", 0.7469, 0.7772, 0.2962], ["O", "1a", 0.7932, 0.8926, 0.6923], ["O", "1a", 0.8496, 0.6227, 0.9846]], "relaxed_in": "r²SCAN+U (U = 2.4 eV on Ni)", "starting_structure": "a calculated one from the Alexandria database"}, "ground_state": {"method": "r²SCAN+U", "program": "our DFT code", "energy_above_hull_meV_per_atom": 175, "magnetic_order": "antiferromagnetic"}, "notes_on_the_results": {"notes": ["The remaining notes are on the crystal's structure and ground state.", "The electrons with a U may settle in several states, and this is the lowest that a search found in this cell."]}, "run_times": {"this_property": ["Our DFT code, r²SCAN+U single point with density of states (42 atoms, 4×4×4 k-mesh, 392-point k-mesh for the density of states, spin-polarised): 21 min on 16 vCPUs (Intel Xeon)."]}}